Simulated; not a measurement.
{"material": "P6₃/mmc Ti₂AlC(0001) on Pm-3m VIr₃(111)", "family": "joints between two conductors", "design": {"substrate": "VIr3", "film": "Ti2AlC", "fit": 1}, "method": "One abrupt interface between two stoichiometric slabs in vacuum, at 0 K, with the film strained to the substrate. Indices are on the axes of each space group's standard setting. Each crystal was relaxed beforehand in r²SCAN+rVV10 in VASP. The learned potential PET-MAD ranked its faces and endings, and with D3 chose the arrangement, and but for magnetic metals and some other magnets set the film's thinning and inner displacements and each slab's far face, which DFT holds as they are. r²SCAN+rVV10 in our DFT code (PAW, 480 eV, dipole correction) relaxed up to 6 Å on each side of the interface, and the same atoms of each slab alone, for up to three pairs of endings. The values are those of the pair with the highest work of separation less the cost of its two cuts, which is the potential's less what the bare slabs gain in DFT.", "check_against_measurements": {"summary": "The works were compared with published values for 30 pairs. The 6 pairs of solid elements, whose values rest on estimated surface energies, were 0.27 J/m² off (root mean square), but the 24 of a metal on a carbide, nitride or boride, mostly measured as liquid drops and then raised by 28% (the median by which the solid metals' calculated surface energies exceed their liquids' measured surface tensions), were 1.3 J/m² too high on average, and their differences hardly beat predicting none (1.15 against 1.26 J/m²). The work functions of 41 faces, nearly all of elements, were 0.31 eV off, and 0.11 eV too low on average. Works between other compounds, and the distance, are unchecked. About a fifth of the library was added after this comparison: most of its magnets, ordered alloys and semimetals, every crystal of over 24 atoms, and those with Pr, Nd or a noble gas.", "properties": {"work of separation": {"bar": "missed, with an error in a change of 1.18 J/m², against a bar of 0.45 and 1.44 for predicting no change", "least_change_taken_as_resolved": "1.45 J/m²"}, "contact potential": {"bar": "missed, with an error in a change of 0.41 eV, against a bar of 0.30 and 0.82 for predicting no change", "least_change_taken_as_resolved": "0.45 eV"}}}, "warnings": ["Nothing tests how far the two crystals would react in time, or whether this interface could be grown. Other faces, endings or oxygen contents can give very different values."], "substrate": {"formula": "VIr3", "space_group": "Pm-3m", "lattice_lengths_A": [3.8, 3.8, 3.8], "face": "(111)", "cells_in_the_ending": 1, "outer_planes_before_relaxing": "VIr₃, VIr₃ at 2.2 Å", "on_the_relaxed_bare_face": "each element's outermost atom lies at a depth of 0.0 Å for Ir and 0.1 Å for V", "bare_work_function_eV": 5.49}, "film": {"formula": "Ti2AlC", "space_group": "P6_3/mmc", "lattice_lengths_A": [3.052, 3.052, 13.682], "face": "(0001)", "cells_in_the_ending": 1, "outer_planes_before_relaxing": "Ti, C at 1.1 Å, Ti at 2.3 Å", "on_the_relaxed_bare_face": "each element's outermost atom lies at a depth of 0.0 Å for Ti, 1.1 Å for C and 4.5 Å for Al", "note": "The lattice lengths are the unstrained crystal's, and the bare levels the strained film's.", "bare_work_function_eV": 4.8}, "fit": "3 cells of Ti₂AlC(0001) on 1 of VIr₃(111), with [01-10] along [10-1], in 25.0 Å² and 48 atoms; the film is strained by +1.7% and +1.7% in the plane and −0.8% along its normal", "values": {"work_of_separation_J_per_m2": 5.7, "shortest_distance_across_A": 2.5, "contact_potential_eV": -0.69}, "standard_errors": {}, "definitions": {"work_of_separation_J_per_m2": "The energy to part the interface into two relaxed slabs, with the film still strained.", "shortest_distance_across_A": "The shortest distance between an atom of the substrate and one of the film.", "contact_potential_eV": "The film's work function less the substrate's, on the bare faces that join."}, "search": ["the learned potential PET-MAD, with D3's dispersion, relaxed 32 placings of 2 pairs of endings, and has a work of separation of 6.10 J/m² for this one", "VIr₃ ends, before relaxing and in one cell of its face, in VIr₃, VIr₃ at 2.2 Å", "Ti₂AlC ends, before relaxing and in one cell of its face, in Ti, C at 1.1 Å, Ti at 2.3 Å"], "other_endings": ["in the same DFT with Ti₂AlC ending in Al, Ti at 2.3 Å, which ranks 1.05 J/m² behind: contact potential −1.18 eV and work of separation 4.64 J/m², with a bare work function of 4.31 eV for Ti₂AlC and Al–Ir nearest across (its joined cell's furthest atom, of Al, moved 0.62 Å)"], "bonding": "shortest distance across 2.50 Å (Ti–Ir, the film's atom first); contacts within 1.17 times their covalent radii and 0.7 Å of both atoms' shortest: Ti–Ir 28.0 per nm² at 2.50–3.07 Å, Ti–V 4.0 per nm² at 2.62 Å", "structure": {"cell_A": [[5.374, 0.0, 0.0], [-2.687, 4.654, 0.0], [0.0, 0.0, 38.4]], "symbols": "V Ir Ir Ir V Ir Ir Ir V Ir Ir Ir V Ir Ir Ir V Ir Ir Ir V Ir Ir Ir Al Ti C Ti Al Ti C Ti Al Ti C Ti Al Ti C Ti Al Ti C Ti Al Ti C Ti", "substrate_atoms": 24, "positions_from_the_learned_potential_A": [[2.69, 1.55, 7.05], [-1.31, 3.86, 6.99], [0.0, 1.59, 6.99], [1.32, 3.86, 6.99], [-0.0, 3.1, 9.03], [4.03, 0.77, 9.12], [2.69, 3.11, 9.12], [1.34, 0.77, 9.12], [-2.68, 4.65, 11.37], [1.34, 2.32, 11.32], [2.69, 0.0, 11.32], [4.03, 2.33, 11.32], [2.69, 1.54, 13.42], [-1.34, 3.87, 13.52], [-0.0, 1.55, 13.51], [1.34, 3.87, 13.52], [0.03, 3.16, 15.78], [4.02, 0.78, 15.7], [2.7, 3.07, 15.7], [1.33, 0.79, 15.69], [2.65, 4.55, 17.69], [1.35, 2.32, 17.99], [2.69, 0.07, 17.93], [-1.27, 2.34, 17.92], [-1.49, 3.68, 31.41], [0.29, 0.58, 29.2], [2.08, 0.58, 28.05], [-1.5, 3.68, 26.92], [0.29, 0.58, 24.69], [-1.51, 3.68, 22.44], [2.09, 0.57, 21.33], [0.34, 0.66, 20.18], [3.88, 0.58, 31.41], [2.98, 2.13, 29.2], [-0.6, 2.13, 28.05], [3.87, 0.58, 26.92], [2.98, 2.13, 24.69], [3.87, 0.57, 22.44], [-0.62, 2.13, 21.35], [2.94, 2.13, 20.17], [1.19, 2.13, 31.41], [0.29, 3.68, 29.2], [2.08, 3.68, 28.05], [1.19, 2.13, 26.92], [0.29, 3.68, 24.69], [1.19, 2.13, 22.45], [2.1, 3.7, 21.3], [0.3, 3.62, 20.16]], "relaxed_positions_A": [[2.69, 1.55, 7.05], [-1.31, 3.86, 6.99], [0.0, 1.59, 6.99], [1.32, 3.86, 6.99], [-0.0, 3.1, 9.03], [4.03, 0.77, 9.12], [2.69, 3.11, 9.12], [1.34, 0.77, 9.12], [-2.68, 4.65, 11.37], [1.34, 2.32, 11.32], [2.69, 0.0, 11.32], [4.03, 2.33, 11.32], [2.67, 1.55, 13.44], [-1.34, 3.87, 13.51], [-0.0, 1.55, 13.51], [1.33, 3.87, 13.52], [0.02, 3.14, 15.8], [4.02, 0.77, 15.7], [2.68, 3.09, 15.7], [1.33, 0.77, 15.69], [2.64, 4.56, 17.73], [1.35, 2.32, 17.95], [2.67, 0.07, 17.93], [-1.27, 2.34, 17.93], [-1.44, 3.7, 31.46], [0.34, 0.59, 29.24], [2.13, 0.59, 28.09], [-1.45, 3.7, 26.96], [0.34, 0.6, 24.73], [-1.46, 3.7, 22.47], [2.14, 0.59, 21.36], [0.39, 0.69, 20.19], [3.93, 0.59, 31.46], [3.02, 2.14, 29.24], [-0.56, 2.14, 28.09], [3.92, 0.59, 26.96], [3.02, 2.15, 24.73], [3.92, 0.59, 22.47], [-0.58, 2.15, 21.36], [2.98, 2.14, 20.17], [1.24, 2.14, 31.46], [0.34, 3.7, 29.24], [2.13, 3.7, 28.09], [1.23, 2.14, 26.96], [0.34, 3.7, 24.73], [1.24, 2.15, 22.48], [2.14, 3.72, 21.33], [0.35, 3.64, 20.16]], "largest_force_eV_per_A": 0.02}, "run_times": ["structure search with the learned potential PET-MAD and D3 (48 atoms): 108 s on 16 vCPUs (AMD EPYC).", "r²SCAN+rVV10 relaxation of a slab in our DFT code, 5 runs (24 to 48 atoms): 26 to 105 s each on 16 vCPUs (AMD EPYC, Intel Xeon).", "r²SCAN+rVV10 single point of a slab in our DFT code, 5 runs (24 to 48 atoms): 20 to 157 s each on 16 vCPUs (AMD EPYC, Intel Xeon)."]}